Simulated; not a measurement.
{"formula": "AgCuPuS3", "space_group": "P-1", "property": "relaxed structure and formation energy", "method": {"name": "r²SCAN", "program": "dft", "known_error": "On compounds of Pa to Cm in our tests, with or without rVV10, it missed over 50 measured formation enthalpies by 0.07 to 0.08 eV per atom and 147 volumes by 2.2% on average. Its competing phases and elements may have used any of our builds. Put on one zero, their energies agreed within 0.13 meV per atom in nine of ten, but about one magnetic run in fifty ended in another state."}, "notes": ["A learned potential took the relaxation's first steps, and DFT finished it. No distortion of lower symmetry was looked for, except any that an order of spins or orbitals brings, so the crystal may be unstable against one.", "The values with spin–orbit coupling rest on a further run, with no atom moved and the spins started along c. All the others leave it out. With Pa to Cm we haven't tested the coupling's effect on the formation energy against measurement, and it can differ much between functionals and between programs.", "The hull is built from a list of measured and predicted phases of these elements, in the same method. Most of those were relaxed by a learned potential and then loosely by DFT, which in a few left the potential's cell as it was.", "In our tests the cohesive energies of 22 transition metals missed by 0.4 eV per atom on average, and a compound carries its elements' errors in proportion.", "In our tests the cohesive energies of Th to Cm missed by up to 1 eV per atom.", "The density takes Pu's mass number as 244.", "The states at the Fermi level are averaged over about 0.1 eV.", "A label such as S1 counts that element's sites, in the structure's order.", "The crystal's structure is within 0.1 Å of space group C2/m.", "Our list of phases has no other structure of this formula, so none was compared.", "A partly filled 5f shell has several states in r²SCAN, and a calculation can end in one that is up to 0.1 eV per atom above the lowest, with another gap and another ranking of the magnetic orders. An order of the 5f electrons can distort a crystal far more here than it really does: in our tests it strained a cubic one by 3.5%.", "The moments on plutonium are the spins alone, without the orbital moment, which opposes the spin and is usually as large or larger. The real moments on plutonium, and their order, may be quite different, or they may vanish. With five 5f electrons plutonium's real moment is about 1 μB at most, and with six it is zero, so a larger spin here doesn't mean a larger real moment.", "Plutonium has no stable isotope, so this crystal is radioactive.", "r²SCAN puts the filled 5f levels of plutonium too high and the empty ones too low, which can close a gap, and then makes its magnetic order unreliable.", "r²SCAN can give a metal moments that are too large, or that the real one lacks, and can choose the wrong order."], "caution": "Some of these results are doubtful; see the notes after them.", "values": {"formation_energy_eV_per_atom": -0.99, "energy_above_hull_meV_per_atom": 41, "cohesive_energy_eV_per_atom": 4.13, "band_gap_eV": 0.0, "states_at_fermi_level_per_eV_per_atom": 0.39, "unenhanced_sommerfeld_coefficient_mJ_per_K2_per_mol_of_atoms": 0.91, "density_g_per_cm3": 5.82, "volume_Å3_per_atom": 24.32, "magnetic_order": "ferromagnetic", "kind_of_order_is_decided_in_this_method": false, "net_moment_μB_per_formula_unit": 4.0, "formation_energy_with_spin_orbit_eV_per_atom": -0.992, "band_gap_with_spin_orbit_eV": 0.0, "states_at_fermi_level_with_spin_orbit_per_eV_per_atom": 0.37, "dimensions_of_bonding": 3, "is_polar": false, "nearest_neighbours_Å": {"Cu–S": 2.32, "Ag–S": 2.5, "Pu–S": 2.63}, "neighbours": {"Ag": "4 S at 2.50 to 2.70 Å [AgS₄, with angles of 100, 102 and 124°]", "Cu": "4 S (3 at 2.32 and 1 at 2.36 Å), 2 Cu at 2.63 Å and 2 Pu at 3.28 Å [CuS₄ tetrahedron, angles 105 to 118°]", "Pu": "6 S at 2.63 to 2.81 Å and 2 Cu at 3.28 Å [PuS₆ octahedron, angles 82 to 96°]", "S1": "1 Cu at 2.36 Å, 2 Ag at 2.50 and 2.70 Å and 2 Pu at 2.71 Å", "S2": "3 Cu at 2.32 Å and 1 Pu at 2.63 Å", "S3": "2 Ag at 2.55 and 2.56 Å and 3 Pu (2 at 2.80 and 1 at 2.81 Å)"}, "shortest_distances_of_other_pairs_Å": {"Ag–Ag": 3.29, "Ag–Pu": 3.56, "Pu–Pu": 3.97}, "lowest_mixture_of_other_formulas": [{"formula": "Pu2S3", "space_group": "Pnma", "share_of_atoms": 0.417, "formation_energy_eV_per_atom": -2.167, "structure_is_by_analogy": true}, {"formula": "CuS", "space_group": "R-3m", "share_of_atoms": 0.333, "formation_energy_eV_per_atom": -0.293, "structure_is_from": "our own calculations"}, {"formula": "Ag2S", "space_group": "Cmcm", "share_of_atoms": 0.25, "formation_energy_eV_per_atom": -0.125, "structure_is_from": "the Materials Project"}], "energy_above_that_mixture_meV_per_atom": 41}, "structure": {"cell": {"a": 3.971, "b": 7.99, "c": 10.114, "alpha": 71.11, "beta": 78.74, "gamma": 75.69}, "sites": [["Ag", "2i", 0.0566, 0.2893, 0.1001], ["Cu", "2i", 0.2478, 0.422, 0.5826], ["Pu", "2i", 0.262, 0.8087, 0.167], ["S", "2i", 0.1247, 0.4344, 0.8178], ["S", "2i", 0.1685, 0.7201, 0.4436], ["S", "2i", 0.3509, 0.9259, 0.8713]], "relaxed_in": "r²SCAN", "before_relaxation": {"source": "a calculated one from the Alexandria database", "left_out_as_compressed": true, "compared_with": "the relaxed cell, which is over 3% larger"}}, "notes_on_the_results": {"notes": ["The crystal's relaxation began in space group P2_1/m with 12 atoms in the primitive cell, and didn't keep that symmetry.", "Through its 4 S, Ag shares edges with 1 Ag and 3 Pu, and corners with 2 Ag (Ag–S–Ag 102°), 2 Cu and 4 Pu. Through its 4 S, Cu shares edges with 2 Cu and 2 Pu, and corners with 2 Ag, 2 Cu (Cu–S–Cu 118°) and 1 Pu. Through its 6 S, Pu shares edges with 3 Ag, 2 Cu and 4 Pu, and corners with 4 Ag and 1 Cu.", "The formation energy is relative to fcc Ag, fcc Cu, distorted δ-Pu (not its usual form, antiferromagnetic in r²SCAN, unlike the real metal) and orthorhombic S₈.", "The CuS in the mixture lies 8 meV per atom below a measured form, which is in space group P6_3/mmc (COD 9009723).", "The magnetic order is undecided, since an order that lay near or below parallel spins in rougher runs has no final run on this structure."]}, "run_times": {"relaxation_and_ground_state": ["The learned potential PET-OMat, first guess at the structure, which DFT may not use (12 atoms): 9 s on 4 vCPUs (AMD EPYC).", "r²SCAN single point (12 atoms, 36 k-points, spin-polarised): 1.7 min on 4 vCPUs (Intel Xeon).", "r²SCAN single point, 25 runs (spin-polarised): from 46 s (12 atoms, 160 k-points, light settings) to 27 min (24 atoms, 90 k-points, light settings) on 16 vCPUs, summing to 2.0 h.", "r²SCAN single point, 7 runs (spin-polarised): from 11 min (24 atoms, 90 k-points, light settings) to 53 min (24 atoms, 180 k-points) on 32 vCPUs (Intel Xeon), summing to 3.7 h.", "r²SCAN relaxation, 4 runs (spin-polarised): from 7.2 min (12 atoms, 144 k-points, 9 steps) to 12 min (24 atoms, 72 k-points, 14 steps) on 16 vCPUs, summing to 37 min.", "r²SCAN relaxation, 4 runs (24 atoms, spin-polarised): from 22 min (80 k-points, 4 steps) to 2.1 h (72 k-points, 24 steps) on 32 vCPUs, summing to 4.3 h.", "r²SCAN relaxation, with its SCF unconverged, 5 runs (24 atoms, spin-polarised): from 4.9 min (72 k-points) to 23 min (80 k-points) on 16 vCPUs (Intel Xeon), summing to 52 min.", "r²SCAN single point, with its SCF unconverged, 6 runs (spin-polarised): from 5.9 min to 30 min (both of those: 24 atoms, 180 k-points) on 16 vCPUs, summing to 98 min.", "r²SCAN relaxation, unfinished (24 atoms, 80 k-points, spin-polarised): 5.0 h on 32 vCPUs (Intel Xeon).", "r²SCAN single point with band energies, with its SCF unconverged, 2 runs (12 atoms, 336 k-points, spin-polarised): 6.9 min (bands at 98 k-points) and 10 min (bands at 427 k-points) on 16 vCPUs (Intel Xeon).", "r²SCAN single point with band energies, 2 runs (12 atoms, 336 k-points, spin-polarised): 4.0 min (bands at 98 k-points) and 6.9 min (bands at 427 k-points) on 16 vCPUs (Intel Xeon).", "r²SCAN single point with density of states (12 atoms, 96 k-points, 768-point k-mesh for the density of states, spin-polarised): 5.9 min on 16 vCPUs (Intel Xeon).", "r²SCAN+SOC single point with density of states (12 atoms, 96 k-points, 768-point k-mesh for the density of states): 54 min on 16 vCPUs (Intel Xeon).", "Together these used 519 vCPU-hours."]}}